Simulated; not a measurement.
{"formula": "Cs2LiCuCl6", "space_group": "I4/mmm", "property": "electric field gradients and quadrupole couplings", "method": {"name": "r²SCAN+rVV10", "program": "dft", "known_error": "In our tests on 74 crystals, 83 quadrupole couplings of various elements lay typically 10% from the measured ones, and within 25% four times in five, though small ones can be far off."}, "notes": ["The gradients are for atoms at rest. Vzz is the tensor's principal value of largest size. A coupling is the size of eQVzz/h, for the isotope's tabulated quadrupole moment Q (Stone, IAEA, INDC(NDS)-0833, 2021). A site's number counts its element's sites in the structure's order."], "caution": "The crystal's structure or ground state is in some doubt; see the notes after the results.", "structure": {"cell": {"a": 7.049, "c": 10.522}, "sites": [["Cs", "4d", 0, 0.5, 0.25], ["Li", "2a", 0, 0, 0], ["Cu", "2b", 0, 0, 0.5], ["Cl", "4e", 0, 0, 0.2144], ["Cl", "8h", 0.2802, 0.2802, 0]], "relaxed_in": "r²SCAN+rVV10", "starting_structure": "a calculated one, made by putting other elements into a structure from the Materials Project or the Crystallography Open Database and relaxing it with the learned potential PET-OMat"}, "values": {"sites": {"Cs": {"Vzz_1e21_V_per_m2": 2.3, "asymmetry": 0.0, "isotope": "133Cs", "quadrupole_coupling_size_MHz": 0.19, "highest_NQR_line_MHz": 0.041}, "Li": {"Vzz_1e21_V_per_m2": -0.33, "asymmetry": 0.0, "isotope": "7Li", "quadrupole_coupling_size_MHz": 0.317, "highest_NQR_line_MHz": 0.158}, "Cu": {"Vzz_1e21_V_per_m2": -16.2, "asymmetry": 0.0, "Vzz_axis": "along c", "isotope": "63Cu", "quadrupole_coupling_size_MHz": 86.4, "highest_NQR_line_MHz": 43.2}, "Cl1": {"Vzz_1e21_V_per_m2": 4.17, "asymmetry": 0.0, "isotope": "35Cl", "quadrupole_coupling_size_MHz": 8.24, "highest_NQR_line_MHz": 4.12}, "Cl2": {"Vzz_1e21_V_per_m2": 25.6, "asymmetry": 0.08, "isotope": "35Cl", "quadrupole_coupling_size_MHz": 50.5, "highest_NQR_line_MHz": 25.3}}}, "ground_state": {"method": "r²SCAN+rVV10", "program": "dft", "energy_above_hull_meV_per_atom": 24, "magnetic_order": "none"}, "notes_on_the_results": {"notes": ["By Löwdin's projections, Cu's d orbitals hold 9.36 electrons, and dxy + dx²−y² − (dxz + dyz)/2 − dz² is −0.57, with z along the axis of Vzz. These counts move charge from anions to cations, so they compare only between sites with like neighbours, and to about 0.03 electron. A positive imbalance makes Vzz more positive, but uneven p orbitals, which aren't counted, often outweigh it.", "The remaining notes are on the crystal's structure and ground state.", "At its size, the gap in r²SCAN+rVV10 is typically 20 to 40% too narrow, by our tests, and can be under half the real one."]}, "run_times": {"this_property": ["r²SCAN+rVV10 single point with electric field gradients (10 atoms, 144 k-points): 21 s on 4 vCPUs (Intel Xeon).", "r²SCAN+rVV10 single point (10 atoms, 144 k-points): 19 s on 4 vCPUs (Intel Xeon).", "Together these used 2.7 vCPU-minutes."]}}